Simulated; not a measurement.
{"formula": "BiCu2Br6", "space_group": "P-1", "property": "altermagnetism and spin splitting", "method": {"name": "r²SCAN+U+rVV10 (U = 3 eV on Cu)", "program": "dft", "known_error": "Its classing of a given order agreed with a second analysis for all 137 antiferromagnets in our tests, so it is as sure as the calculated order and structure."}, "notes": ["In the calculated order, spins are opposed in all of the Cu–Cu pairs at 3.11 Å and in none at 3.15 Å. The real crystal's pattern can be another.", "The values leave out spin–orbit coupling.", "The remaining notes are on the crystal's structure and ground state.", "r²SCAN+U+rVV10 can choose the wrong magnetic order, or give one to a crystal that really has none.", "With a U, an order of the d orbitals can distort a crystal far more than it really does."], "caution": "The crystal's structure or ground state is in some doubt; see the notes after the results.", "values": {"is_altermagnet": false, "largest_spin_moment_within_a_sphere_μB": 0.26}, "structure": {"cell": {"a": 3.964, "b": 7.626, "c": 9.126, "alpha": 78.33, "beta": 80.54, "gamma": 78.59}, "sites": [["Bi", "1a", 0, 0, 0], ["Cu", "2i", 0.2483, 0.6106, 0.3841], ["Br", "2i", 0.0887, 0.0975, 0.6776], ["Br", "2i", 0.2139, 0.5826, 0.658], ["Br", "2i", 0.3918, 0.271, 0.0227]], "relaxed_in": "r²SCAN+U+rVV10 (U = 3 eV on Cu)", "starting_structure": "a calculated one from the Alexandria database"}, "ground_state": {"method": "r²SCAN+U+rVV10", "program": "dft", "energy_above_hull_meV_per_atom": 46, "magnetic_order": "antiferromagnetic"}, "notes_on_the_results": {"notes": ["It isn't an altermagnet, since a translation takes one spin's atoms to the other's, which makes the two spins' bands the same at every k-point. None of the orders that were searched is one.", "The remaining notes are on the crystal's structure and ground state.", "The crystal's relaxation began in space group C2/m with 9 atoms in the primitive cell, and didn't keep that symmetry.", "Against the structure on which the magnetic orders were first compared, the lowest one's relaxation strains the crystal by up to 10.9% and shifts atoms by up to 0.56 Å.", "Where a spin is spread over several atoms, as here, the gap in r²SCAN+U+rVV10 was mostly from a tenth to nearly all of HSE06's in our tests."]}}